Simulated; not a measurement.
{"formula": "SrIn(BF4)F2", "space_group": "P1", "property": "band gap", "method": {"name": "HSE06, without phonons or spin–orbit coupling, but for the values that name the coupling", "program": "dft"}, "notes": ["HSE06's band edges were sought on its k-mesh, at points where the ground state's bands lie at or near their edges, and where its own levels pointed to a narrower gap. So a place that symmetry doesn't fix is usually taken from those bands, and is only rough.", "Coordinates of k are in the reciprocal axes of the conventional cell."], "caution": "The crystal's structure or ground state is in some doubt; see the notes after the results.", "structure": {"cell": {"a": 4.458, "b": 4.981, "c": 7.301, "alpha": 77.49, "beta": 75.35, "gamma": 77.27}, "sites": [["Sr", "1a", 0, 0, 0], ["In", "1a", 0.6088, 0.6736, 0.6306], ["B", "1a", 0.2712, 0.3758, 0.2059], ["F", "1a", 0.1149, 0.6022, 0.296], ["F", "1a", 0.2186, 0.4452, 0.0139], ["F", "1a", 0.154, 0.1328, 0.2919], ["F", "1a", 0.5691, 0.8795, 0.9138], ["F", "1a", 0.5938, 0.3318, 0.1966], ["F", "1a", 0.9627, 0.3489, 0.7319]], "relaxed_in": "r²SCAN+rVV10", "starting_structure": "a calculated one from the Alexandria database"}, "values": {"band_gap_eV": 4.43, "gap_type": "indirect", "valence_top_at": "near k = (0.45, −0.28, 0.32)", "conduction_bottom_at": "zone-boundary point k = (0.5, 0, 0)", "least_direct_gap_eV": 4.48, "least_direct_gap_at": "zone-boundary point k = (0.5, 0, 0)", "band_gap_with_spin_orbit_eV": 4.42}, "ground_state": {"method": "r²SCAN+rVV10", "program": "dft", "energy_above_hull_meV_per_atom": 127, "band_gap_eV": 3.79, "magnetic_order": "none"}, "notes_on_the_results": {"notes": ["The gap with spin–orbit coupling is HSE06's, less the 0.01 eV that the coupling takes from the gap in r²SCAN on this structure.", "The remaining notes are on the crystal's structure and ground state.", "The crystal's relaxation moved far from the starting structure."], "on_the_method": {"known_error": "In our tests on ten ionic halides to which it gave 4 to 6 eV, HSE06 was 1.1 to 2.6 eV narrower than the measured band gap."}}, "run_times": {"this_property": ["HSE06 single point with band energies (9 atoms, 40 k-points, bands at 5 k-points): 15 s on 16 vCPUs (AMD EPYC).", "r²SCAN single point (9 atoms, 75 k-points): 12 s on 4 vCPUs (AMD EPYC).", "r²SCAN single point (9 atoms, 288 k-points): 10 s on 16 vCPUs (AMD EPYC).", "r²SCAN single point with band energies (9 atoms, 75 k-points, bands at 231 k-points): 11 s on 16 vCPUs (AMD EPYC).", "r²SCAN single point with band energies, 2 runs (9 atoms, 75 k-points): 13 s (bands at 30 k-points) and 18 s (bands at 54 k-points) on 4 vCPUs (AMD EPYC).", "r²SCAN+SOC single point with band energies (9 atoms, 75 k-points, with a search for the band edges over many further k-points): 25 s on 16 vCPUs (AMD EPYC).", "Together these used 19 vCPU-minutes.", "Of these, the runs added for a study of the band edges with spin–orbit coupling (methods run: r²SCAN, r²SCAN+SOC) used 15 vCPU-minutes.", "A calculation may also rest on runs that weren't added for it."]}}